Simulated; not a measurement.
{"formula": "ScHfSb2", "space_group": "R-3m", "property": "Bader charges", "method": {"name": "r²SCAN, with Bader's analysis of the density", "program": "our DFT code", "known_error": "In our tests on over 100 crystals, our DFT code's and VASP's mean charges of an element differed by 0.01 e in the median, and by about 0.3 e at most, in perchlorates, where our DFT code's match a calculation with all the electrons."}, "notes": ["A Bader charge is not an oxidation state: in a salt it's usually smaller, and in an alloy it also counts how the atoms share the space.", "Our own script averages the atoms' charges, and gives any maximum of the density on a bond between two like atoms of a non-metal or metalloid to those atoms.", "Electrons between the atoms, as in an electride, count as an atom's unless the density has a maximum there.", "The values leave out spin–orbit coupling."], "values": {"mean_charges_e": {"Sc": 1.55, "Hf": 1.57, "Sb": -1.56}, "mean_basin_volumes_Å3": {"Sc": 12.3, "Hf": 16.2, "Sb": 35.3}}, "structure": {"cell": {"a": 4.111, "c": 20.312}, "sites": [["Sc", "3a", 0, 0, 0], ["Hf", "3b", 0, 0, 0.5], ["Sb", "6c", 0, 0, 0.2494]], "relaxed_in": "r²SCAN", "starting_structure": "a calculated one from the Alexandria database"}, "ground_state": {"method": "r²SCAN", "program": "our DFT code", "energy_above_hull_meV_per_atom": 68, "magnetic_order": "none"}, "run_times": {"this_property": ["Our DFT code, r²SCAN single point with Bader charges (4 atoms, 2,048 k-points): 16 s on 4 vCPUs (AMD EPYC)."]}}